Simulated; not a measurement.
{"formula": "LaMnNiP2", "space_group": "I-4m2", "property": "magnetic ground state among collinear orders", "method": {"name": "r²SCAN", "program": "dft", "known_error": "On metals of V to Ni other than oxides and halides in our tests, it told rightly whether a magnet has a net moment or is an antiferromagnet in 82 of 96, made strong magnets' net moments 14% too large on average, and gave moments to 13 of 22 that have no magnetic order. Its competing phases and elements may have used any of our builds. Put on one zero, their energies agreed within 0.13 meV per atom in nine of ten, but about one magnetic run in fifty ended in another state."}, "notes": ["The moments are spins alone, and a site's is that within a sphere whose radius is about 0.4 of its atom's shortest bond.", "The polarisation is averaged over about 0.1 eV.", "Moments that are too large can reverse the polarisation's sign, as they do in iron.", "In our tests r²SCAN made most magnetic metals' net moments too large, a few by over half. A weak moment can be several times too large, and even a large one may not be real."], "caution": "Some of these results are doubtful; see the notes after them.", "structure": {"cell": {"a": 3.882, "c": 11.417}, "sites": [["La", "2a", 0, 0, 0], ["Mn", "2c", 0, 0.5, 0.25], ["Ni", "2d", 0, 0.5, 0.75], ["P", "4e", 0, 0, 0.362]], "relaxed_in": "r²SCAN", "starting_structure": "a calculated one from the Alexandria database"}, "values": {"magnetic_order": "ferromagnetic", "kind_of_order_is_decided_in_this_method": true, "net_moment_μB_per_formula_unit": 3.97, "magnetisation_T": 0.54, "site_moments_μB": {"La": 0.13, "Mn": 3.33, "Ni": 0.14, "P": -0.04}, "spin_polarisation_at_fermi_level_percent": 60, "list_of_orders": [{"order": "parallel spins", "energy_meV_per_magnetic_atom": 0}, {"order": "spins opposed in all of the Mn–Mn pairs at 3.88 Å and half at 6.33 Å", "energy_meV_per_magnetic_atom": 11.4}, {"order": "spins opposed in half of the Mn–Mn pairs at 3.88 Å and half at 6.33 Å", "energy_meV_per_magnetic_atom": 29}, {"order": "spins opposed in none of the Mn–Mn pairs at 3.88 Å and all at 6.33 Å", "energy_meV_per_magnetic_atom": 38}]}, "ground_state": {"method": "r²SCAN", "program": "dft", "energy_above_hull_meV_per_atom": 72}, "notes_on_the_results": {"notes": ["By their coarse meshes of k-points, the list's energies can be several meV off.", "This is the lowest state found from five collinear starts. The list's distances and energies, per Mn, are from rougher runs with fewer k-points, on the structure relaxed from parallel spins. With the two compared states relaxed and with the full k-points, the best other state lies 9.2 meV per Mn higher. The list leaves out further states, from +38 up."]}}